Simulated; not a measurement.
{"formula": "Ca8Rh4B", "space_group": "Fd-3m", "property": "relaxed structure and formation energy", "method": {"name": "r²SCAN", "program": "dft", "known_error": "On alloys and other crystals with few anions or none in our tests, it missed measured formation enthalpies by 0.05 eV per atom and volumes by 1.5% on average. Its competing phases and elements may have used any of our builds. Put on one zero, their energies agreed within 0.13 meV per atom in nine of ten, but about one magnetic run in fifty ended in another state."}, "notes": ["A learned potential took the relaxation's first steps, and DFT finished it. No distortion of lower symmetry was looked for, except any that an order of spins or orbitals brings, so the crystal may be unstable against one.", "The hull is built from a list of measured and predicted phases of these elements, in the same method. Most of those were relaxed by a learned potential and then loosely by DFT, which in a few left the potential's cell as it was.", "In our tests the cohesive energies of 22 transition metals missed by 0.4 eV per atom on average, and a compound carries its elements' errors in proportion.", "The states at the Fermi level are averaged over about 0.1 eV.", "A label such as Ca1 counts that element's sites, in the structure's order.", "The formation energy is relative to fcc Ca, fcc Rh and α-rhombohedral B.", "Our list of phases has no other structure of this formula, so none was compared."], "caution": "Some of these results are doubtful; see the notes after them.", "values": {"formation_energy_eV_per_atom": -0.357, "energy_above_hull_meV_per_atom": 46, "cohesive_energy_eV_per_atom": 3.79, "band_gap_eV": 0.0, "states_at_fermi_level_per_eV_per_atom": 0.49, "unenhanced_sommerfeld_coefficient_mJ_per_K2_per_mol_of_atoms": 1.16, "density_g_per_cm3": 3.9, "volume_Å3_per_atom": 24.36, "magnetic_order": "ferromagnetic", "kind_of_order_is_decided_in_this_method": false, "net_moment_μB_per_formula_unit": 0.31, "dimensions_of_bonding": 3, "is_polar": false, "nearest_neighbours_Å": {"Rh–B": 2.06, "Ca–B": 2.95, "Ca–Rh": 2.98}, "neighbours": {"Ca1": "2 B at 2.95 Å, 6 Rh at 2.98 Å and 6 Ca at 3.38 Å", "Ca2": "4 Rh (2 at 3.18 and 2 at 3.34 Å) and 10 Ca (2 at 3.38, 4 at 3.54 and 4 at 3.87 Å)", "Rh": "1 B at 2.06 Å and 9 Ca (3 at 2.98, 3 at 3.18 and 3 at 3.34 Å)", "B": "4 Rh at 2.06 Å and 4 Ca at 2.95 Å [distorted BRh₄Ca₄ cube]"}, "shortest_distances_of_other_pairs_Å": {"Rh–Rh": 3.37}, "lowest_mixture_of_other_formulas": [{"formula": "Ca5Rh2", "space_group": "C2/c", "share_of_atoms": 0.808, "formation_energy_eV_per_atom": -0.333, "structure_is_from": "Alexandria"}, {"formula": "CaRh2B2", "space_group": "Fddd", "share_of_atoms": 0.192, "formation_energy_eV_per_atom": -0.696, "structure_is_from": "the Materials Project"}], "energy_above_that_mixture_meV_per_atom": 46}, "structure": {"origin_choice": 2, "cell": {"a": 13.633}, "sites": [["Ca", "16c", 0, 0, 0], ["Ca", "48f", 0.424, 0.125, 0.125], ["Rh", "32e", 0.2123, 0.2123, 0.2123], ["B", "8a", 0.125, 0.125, 0.125]], "relaxed_in": "r²SCAN", "before_relaxation": {"source": "a guess, made by putting other elements into another crystal's structure, and relaxing or resizing it with learned potentials", "space_group": "Fd-3m", "origin_choice": 2, "cell": {"a": 13.583}, "sites": [["Ca", "16c", 0, 0, 0], ["Ca", "48f", 0.4248, 0.125, 0.125], ["Rh", "32e", 0.2139, 0.2139, 0.2139], ["B", "8a", 0.125, 0.125, 0.125]]}}, "notes_on_the_results": {"notes": ["The relaxed crystal is itself among the listed phases, one built by analogy with a form of Mg₈Rh₄B.", "The magnetic order is undecided, since a rougher run with opposed spins, which are slight within the atomic spheres, ended near or below parallel spins and wasn't followed up. DFT often gives a metal weak moments that the real one lacks, so this one's may not be real."]}, "run_times": {"relaxation_and_ground_state": ["The learned potential PET-MAD, first guess at the structure, which DFT may not use (26 atoms): 8 s on 4 vCPUs (AMD EPYC).", "r²SCAN single point, 4 runs (26 atoms): from 26 s (4×4×4 k-mesh, light settings) to 54 s (5×5×5 k-mesh) on 4 vCPUs (Intel Xeon), summing to 2.8 min.", "r²SCAN single point, 9 runs (spin-polarised): from 27 s (26 atoms, 4×4×4 k-mesh, light settings) to 3.4 min (52 atoms, 32 k-points, light settings) on 16 vCPUs (Intel Xeon), summing to 10 min.", "r²SCAN relaxation, 2 runs (26 atoms, 4×4×4 k-mesh): 8 s (3 steps) and 66 s (spin-polarised, 5 steps) on 16 vCPUs (Intel Xeon).", "r²SCAN single point with band energies (26 atoms, 5×5×5 k-mesh, bands at 32 k-points, spin-polarised): 89 s on 16 vCPUs (Intel Xeon).", "Together these used 3.6 vCPU-hours."]}}